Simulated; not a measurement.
{"property": "core-level binding energies and their shifts (XPS)", "surface": "Mo(110), with half a layer of O in threefold hollows (2×1)", "species": "Ti(NMe2)4 (tetrakis(dimethylamido)titanium), adsorbed whole. Its Ti is bonded to 2 O of the surface; 2 of its N are each bonded to 1 Mo of the surface.", "structure_from": "r²SCAN+rVV10 in our DFT code relaxed it, after a search with a learned potential. It's the lowest structure found in which the adsorbate stays whole, but the search also met a lower product of a reaction. In that functional it lies at -2.24 eV from the clean slab and the free adsorbate.", "series": ["Core levels after adsorption of compounds of Ti on Mo(110), with half a layer of O in threefold hollows (2×1), changing the ligands", "Core levels after adsorption of the compounds M(NMe2)4 on Mo(110), with half a layer of O in threefold hollows (2×1), changing the central atom M", "Core levels after adsorption of Ti(NMe2)4 on metals with adsorbed O, changing the metal, with its usual cover of O", "Core levels after adsorption of Ti(NMe2)4 on the metals, nitrides and oxides that meet in selective deposition, changing the surface"], "slab": "The slab was cut from the bulk crystal, with 4 atomic layers. The lowest 2 are held at the bulk's places. Here its cell has 64 Mo, 8 O, Ti, 8 C, 4 N and 24 H in all, on 1.12 nm², which makes 0.89 of the added species per nm². The pattern of O is borrowed from W(110).", "definition": "A binding energy is the energy that takes one electron out of that atom's core shell, with the other electrons relaxed and the nuclei held, as in the main line of an X-ray photoelectron spectrum (XPS). It counts from the Fermi level. For a shift from a gas, the clean face's work function is added. A shift is this line less the other, so that a positive one is a higher binding energy. Its initial-state part is the change in the depth of the shell's Kohn–Sham level without a hole, and its final-state part is the rest, which is negative where the hole is better screened. Satellites, multiplets and vibrations are left out.", "method": "Plane-wave PAW DFT in VASP 6.6.1, in r²SCAN, RPBE and PBEsol, all on that one structure, with a cutoff of 450 eV, real-space projectors, Gaussian smearing of 0.15 eV, a Γ-centred 3×3 mesh, and the Coulomb kernel cut off across the vacuum. The PAW files are Mo_sv, O, Ti_sv, C, N_GW and H. Each energy is the difference of two self-consistent total energies, with and without the hole (ΔSCF). The hole is spherical and has no spin, and the rest of the core is frozen. The runs have no spin. The electron goes to the Fermi level. Our own classical correction, for a charge and its mirror image with the calculated dipole, takes out the repulsion of the hole's periodic images. Charges are Bader's, from critic2, and count the hole's own. They're only a rough guide to a shift, since a hole makes its atom's basin swell, and the border between two atoms of one element moves easily. So a species' gain of Bader electrons overstates what the hole draws from the slab, most of all where its atom is bonded to the surface. A bond here is a distance within about 0.4 Å of the sum of two covalent radii.", "scale": "The calculation gives only differences, so each functional is made to match one measured line of each element, which no shift depends on: Ti 2p3/2 at 453.8 eV from the Fermi level in titanium (as given by the X-Ray Data Booklet); N 1s at 405.52 eV in NH3 gas (as given by Jana and Herbert, 2023); C 1s at 290.84 eV in CH4 gas (as given by Wang and Chong, 2025); Mo 3d5/2 at 227.9 eV from the Fermi level in molybdenum (as given by the X-Ray Data Booklet); O 1s at 539.9 eV in H2O gas (as given by Ozaki et al., 2016).", "known_errors": "Our lab check was on faces of metals, clean and with atoms or small molecules. r²SCAN missed 19 measured shifts of the substrate's own top atoms by 0.07 eV on average, or 20% of their mean size (RPBE by 0.06 eV and PBEsol by 0.06 eV), and by 0.1 at most, and had the right sign in 15 of the 15 of 0.2 eV or more. It missed 34 binding energies by 0.20 eV on average, or 0.05% (RPBE by 0.26 eV and PBEsol by 0.27 eV), and by 0.7 at most. In a change of those from one species or surface to another it missed by 0.29 eV, or 23% of the changes' mean size. That met our own marks. It had no case like this one, with such a species on this sort of substrate, so these values' errors may be larger. A transition metal's own line in a compound is less sure: r²SCAN missed 6 measured shifts of Ti, Cr, Fe and Co between gases by 0.45 eV on average, or 18% (HSE06 by 0.30 eV). The scale of Ti is set in a metallic crystal, and carries over to other materials less well. On such scales r²SCAN's binding energies of gases were off from measurements by -0.1 to +0.1 eV for Sn, -1.2 to -0.3 eV for Ti, -1.1 to -0.3 eV for Cr, +0.3 to +0.4 eV for Fe and +0.2 to +0.9 eV for Co (at most 0.3%), and no other element was tested. A distance between such a line and another element's has that error too, and shifts between like compounds should be surer. On the molecules by which we chose the PAW files, r²SCAN's shifts differed on average from those of all-electron PySCF, whose whole core relaxes, by 0.09 eV for Ti (3%; 3 molecules; 0.10 eV in the final-state part alone), 0.04 eV for N (1%; 8 molecules; 0.02 eV in the final-state part alone), 0.05 eV for C (1%; 10 molecules; 0.03 eV in the final-state part alone), 0.17 eV for Mo (3%; 4 molecules; 0.04 eV in the final-state part alone) and 0.03 eV for O (2%; 8 molecules; 0.05 eV in the final-state part alone). In tests on Al, Cu or Ru, a line moved by 0.02 eV on average and 0.07 at most with the holes twice as far apart, at the same coverage (6 holes, in PBEsol); by 0.01 eV on average and 0.02 at most with a finer k-mesh (6 holes, in PBEsol); by 0.04 eV on average and 0.14 at most with a cutoff of 600 eV and exact projectors (6 holes, in r²SCAN). At the top of a tall species the holes' distance moved one by 0.11 eV. No thicker slab of a metal was tested. No shift of a surface species from a free molecule was checked against measurements, and such a one also has the error of the face's vacuum level. The lines are for this coverage, and include the field of the species in the other cells. In three PBEsol tests outside metals, a quarter of the coverage moved a line by 0.14 to 0.37 eV, or 14 to 27% of the species' change to the vacuum level. A line also depends on its structure: bonds 0.02 Å shorter moved one molecule's Hf 4f by 0.22 eV.", "substrate": {"about": "Its own lines are of a hole in a supercell of 64 atoms of the bulk crystal, at the slab's calculated lattice. The scales' crystals have lattices of their own, so even a pure metal's line can differ a little from the one that sets its scale.", "binding_energy_eV": {"Mo 3d5/2": {"r²SCAN": 227.9, "RPBE": 227.9, "PBEsol": 227.9}}, "clean_face's_work_function_eV": {"r²SCAN": 5.09, "RPBE": 4.9, "PBEsol": 5.16}, "work_function_with_the_species_in_r²SCAN_eV": 3.55}, "lines": [{"line": "Ti 2p3/2", "atom": "Ti1", "which_is": "Ti in Ti(NMe2)4, bonded to 4 N, and to 2 O of the surface", "atoms_like_it_with_itself": 1, "bond_lengths_ang": {"N": [1.92, 1.93, 2.17, 2.25], "surface O": [2.07, 2.3]}, "height_over_the_clean_face's_outermost_heavy_atom_ang": 1.8, "doubt": "So cases with and without spin compare poorly.", "binding_energy_eV": {"RPBE": 455.43, "PBEsol": 455.35}, "shifts": [{"from": "free Ti(NMe2)4's Ti bonded to 4 N", "eV": {"r²SCAN": 0.08, "RPBE": -0.07, "PBEsol": 0.2}, "initial-state_part_in_r²SCAN_eV": 2.83, "final-state_part_in_r²SCAN_eV": -2.75}], "in_r²SCAN": {"bader_charge_without_and_with_the_hole_e": [2.1, 1.75], "species'_gain_of_bader_electrons_with_the_hole": 1.03, "correction_for_the_hole's_images_already_included_eV": 0.0}}, {"line": "N 1s", "atom": "N2", "which_is": "N in Ti(NMe2)4, bonded to 2 C and Ti, and to Mo of the surface", "atoms_like_it_with_itself": 2, "bond_lengths_ang": {"C": [1.47, 1.47], "Ti": [2.25], "surface Mo": [2.35]}, "height_over_the_clean_face's_outermost_heavy_atom_ang": 1.3, "binding_energy_eV": {"r²SCAN": 397.81, "RPBE": 397.86, "PBEsol": 398.01}, "shifts": [{"from": "free Ti(NMe2)4's N bonded to 2 C and Ti", "eV": {"r²SCAN": 0.07, "RPBE": 0.0, "PBEsol": 0.17}, "initial-state_part_in_r²SCAN_eV": 2.3, "final-state_part_in_r²SCAN_eV": -2.23}], "in_r²SCAN": {"bader_charge_without_and_with_the_hole_e": [-1.22, -1.19], "species'_gain_of_bader_electrons_with_the_hole": 0.55, "range_of_the_like_atoms'_initial-state_shifts_from_this_one_eV": [0.0, 0.09], "correction_for_the_hole's_images_already_included_eV": -0.02}}, {"line": "C 1s", "atom": "C3", "which_is": "C in Ti(NMe2)4, bonded to 3 H and N", "atoms_like_it_with_itself": 8, "bond_lengths_ang": {"H": [1.09, 1.09, 1.1], "N": [1.47]}, "height_over_the_clean_face's_outermost_heavy_atom_ang": 1.8, "binding_energy_eV": {"r²SCAN": 285.08, "RPBE": 285.08, "PBEsol": 285.03}, "shifts": [{"from": "free Ti(NMe2)4's C bonded to 3 H and N (the mean of 8 such atoms, at 290.83 eV in r²SCAN, which lie from 290.77 to 290.88)", "eV": {"r²SCAN": -0.66, "RPBE": -0.77, "PBEsol": -0.62}, "initial-state_part_in_r²SCAN_eV": 1.37, "final-state_part_in_r²SCAN_eV": -2.03}], "in_r²SCAN": {"bader_charge_without_and_with_the_hole_e": [0.29, -0.83], "species'_gain_of_bader_electrons_with_the_hole": 0.47, "range_of_the_like_atoms'_initial-state_shifts_from_this_one_eV": [-0.1, 0.29], "correction_for_the_hole's_images_already_included_eV": -0.03}}, {"line": "N 1s", "atom": "N4", "which_is": "N in Ti(NMe2)4, bonded to 2 C and Ti", "atoms_like_it_with_itself": 2, "bond_lengths_ang": {"C": [1.45, 1.45], "Ti": [1.93]}, "height_over_the_clean_face's_outermost_heavy_atom_ang": 2.9, "binding_energy_eV": {"r²SCAN": 397.83, "RPBE": 397.84, "PBEsol": 397.99}, "shifts": [{"from": "free Ti(NMe2)4's N bonded to 2 C and Ti", "eV": {"r²SCAN": 0.09, "RPBE": -0.02, "PBEsol": 0.14}, "initial-state_part_in_r²SCAN_eV": 1.81, "final-state_part_in_r²SCAN_eV": -1.72}], "in_r²SCAN": {"bader_charge_without_and_with_the_hole_e": [-1.22, -1.18], "species'_gain_of_bader_electrons_with_the_hole": 0.64, "range_of_the_like_atoms'_initial-state_shifts_from_this_one_eV": [0.0, 0.19], "correction_for_the_hole's_images_already_included_eV": -0.07}}, {"line": "Mo 3d5/2", "atom": "Mo5", "which_is": "surface Mo bonded to O and 10 Mo, and to N of the species", "atoms_like_it_with_itself": 1, "bond_lengths_ang": {"O": [2.09], "Mo": "2.58 to 3.33", "species N": [2.35]}, "height_over_the_clean_face's_outermost_heavy_atom_ang": -1.0, "binding_energy_eV": {"r²SCAN": 228.21, "RPBE": 228.15, "PBEsol": 228.16}, "shifts": [{"from": "the substrate's own line", "eV": {"r²SCAN": 0.31, "RPBE": 0.26, "PBEsol": 0.26}, "initial-state_part_in_r²SCAN_eV": 0.45, "final-state_part_in_r²SCAN_eV": -0.14}], "in_r²SCAN": {"bader_charge_without_and_with_the_hole_e": [0.56, 0.12], "correction_for_the_hole's_images_already_included_eV": 0.0}}, {"line": "O 1s", "atom": "O6", "which_is": "surface O bonded to 3 Mo, and to Ti of the species", "atoms_like_it_with_itself": 2, "bond_lengths_ang": {"Mo": [2.05, 2.07, 2.18], "species Ti": [2.3]}, "height_over_the_clean_face's_outermost_heavy_atom_ang": 0.1, "binding_energy_eV": {"r²SCAN": 530.38, "RPBE": 530.4, "PBEsol": 530.65}, "in_r²SCAN": {"bader_charge_without_and_with_the_hole_e": [-1.18, -0.8], "correction_for_the_hole's_images_already_included_eV": 0.0}}, {"line": "Mo 3d5/2", "atom": "Mo7", "which_is": "surface Mo bonded to 2 O and 10 Mo, and to N of the species", "atoms_like_it_with_itself": 1, "bond_lengths_ang": {"O": [2.07, 2.12], "Mo": "2.54 to 3.29", "species N": [2.39]}, "height_over_the_clean_face's_outermost_heavy_atom_ang": -1.0, "binding_energy_eV": {"r²SCAN": 228.35, "RPBE": 228.31, "PBEsol": 228.31}, "shifts": [{"from": "the substrate's own line", "eV": {"r²SCAN": 0.45, "RPBE": 0.41, "PBEsol": 0.41}, "initial-state_part_in_r²SCAN_eV": 0.52, "final-state_part_in_r²SCAN_eV": -0.07}], "in_r²SCAN": {"bader_charge_without_and_with_the_hole_e": [0.71, 0.24], "correction_for_the_hole's_images_already_included_eV": 0.0}}], "agreement_of_the_functionals": {"shifts_whose_sign_they_agree_on": 3, "shifts_whose_sign_they_disagree_on": 0, "other_shifts_within_0.1_eV_of_zero_in_one_or_more": 3, "their_mean_span": "0.14 eV, or 52% of the shifts' mean size"}, "clean_face's_top_atoms'_binding_energies_in_r²SCAN_eV": ["O bonded to 3 Mo, 0.0 Å deep: 530.12", "Mo bonded to 2 O and 10 Mo, 1.1 Å deep: 228.29", "Mo bonded to O and 10 Mo, 1.2 Å deep: 228.05", "Mo bonded to 14 Mo, 3.4 Å deep: 228.01"], "structure": {"about": "In Å, with z along the outward normal. The atoms with lines are numbered, and the rest of the species and the slab's nearest atoms follow.", "cell_ang": [[10.891, 0.0, 0.0], [-3.63, 10.268, 0.0], [0.0, 0.0, 24.0]], "atoms": ["Ti1 0.00 0.00 0.00", "N2 -1.61 -1.47 -0.56", "C3 3.05 0.14 0.00", "N4 -0.85 1.36 1.07", "Mo5 -0.98 -1.80 -2.80", "O6 -0.45 1.48 -1.71", "Mo7 1.14 0.72 -2.80", "C -1.99 2.18 0.70", "C -0.26 1.89 2.28", "H -2.77 2.12 1.47", "H -1.70 3.23 0.58", "H -2.43 1.85 -0.25", "H 0.02 2.95 2.14", "H 0.64 1.34 2.57", "H -0.97 1.86 3.12", "N 1.90 0.89 -0.54", "C 2.02 2.25 -0.02", "H 4.00 0.64 -0.22", "H 2.96 0.06 1.09", "H 3.09 -0.87 -0.41", "H 1.16 2.86 -0.30", "H 2.94 2.74 -0.36", "H 2.08 2.23 1.08", "C 0.04 -1.16 2.78", "N 0.58 -1.13 1.44", "C 1.51 -2.23 1.28", "H -0.78 -0.45 2.90", "H 0.81 -0.93 3.54", "H -0.35 -2.16 3.02", "H 1.81 -2.37 0.24", "H 2.41 -2.09 1.89", "H 1.04 -3.17 1.60", "C -2.85 -1.02 0.09", "C -1.33 -2.80 0.00", "H -3.20 -0.07 -0.32", "H -3.66 -1.75 -0.02", "H -2.66 -0.88 1.16", "H -0.37 -3.18 -0.33", "H -1.32 -2.75 1.10", "H -2.12 -3.51 -0.28", "Mo -1.83 0.79 -3.06", "O 0.61 -1.01 -1.70", "Mo 0.10 3.20 -2.92", "O 5.08 1.65 -1.82", "O 1.44 -3.55 -1.82", "O 5.90 -0.95 -1.86", "O -3.10 -6.08 -1.82", "O -4.08 -3.53 -1.81", "Mo 3.67 0.77 -2.99", "Mo -3.56 -1.90 -2.96", "O -1.31 4.16 -1.80", "Mo -0.03 -4.33 -3.03", "Mo 2.71 3.38 -3.02", "Mo 1.93 -1.91 -2.97", "Mo 1.89 1.99 -5.18", "Mo -1.74 -3.13 -5.19", "Mo 0.08 -0.59 -5.14", "Mo -2.63 -4.45 -2.95", "Mo -4.41 0.68 -2.97", "Mo 4.50 -1.81 -3.03", "Mo -2.63 -0.59 -5.19", "Mo -2.73 3.35 -3.01", "Mo 2.78 -0.56 -5.19", "Mo -0.80 1.98 -5.14"]}, "run_times": ["the ground state of a slab in VASP, in PBEsol and then RPBE and then r²SCAN (109 atoms): 5,402 s on 16 vCPUs (AMD EPYC).", "a core hole of a slab in VASP, in PBEsol and then RPBE and then r²SCAN, 7 runs (109 atoms): 3,824 to 5,320 s each on 16 vCPUs (AMD EPYC, Intel Xeon)."]}